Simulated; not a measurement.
{"formula": "Ba2LaF8", "space_group": "Immm", "property": "plasma frequency and Fermi velocity", "method": {"name": "r²SCAN", "program": "The DFT code and BoltzTraP2 26.3.1", "known_error": "In our tests on 28 metals, its plasma frequencies missed the measured ones by 13% in the median and were mostly too high, most of all in the magnets Fe and FeSn, at 1.7 and 2.6 times the measured."}, "notes": ["BoltzTraP2 interpolated the bands from 1026 irreducible k-points. The sums over the Fermi surface are at 300 K, without spin–orbit coupling. The plasma frequency is Drude's, unscreened. All electrons are taken to have one mean free path λ, which isn't calculated. Correlations that make electrons heavier are left out.", "These are the figures of the magnetic order that is given, and can change much with that order.", "The remaining notes are on the crystal's structure and ground state.", "r²SCAN can give a metal moments that are too large, or that the real one lacks, and can choose the wrong order."], "caution": "The crystal's structure or ground state is in some doubt; see the notes after the results.", "values": {"plasma_frequency_eV": 0.36, "rms_fermi_velocity_1e5_m_per_s": 0.49, "resistivity_times_mean_free_path_1e-16_ohm_m2": 217, "lowest_plasma_frequency_eV": 0.22, "highest_plasma_frequency_eV": 0.52, "resistivity_times_mean_free_path_along_best_axis_1e-16_ohm_m2": 116, "resistivity_times_mean_free_path_along_worst_axis_1e-16_ohm_m2": 418, "spin_polarisation_of_current_percent": -100}, "structure": {"cell": {"a": 4.425, "b": 5.963, "c": 12.85}, "sites": [["Ba", "4i", 0, 0, 0.3222], ["La", "2a", 0, 0, 0], ["F", "4h", 0, 0.2744, 0.5], ["F", "4j", 0.5, 0, 0.1824], ["F", "8l", 0, 0.2586, 0.1396]], "relaxed_in": "r²SCAN", "starting_structure": "a calculated one from the Alexandria database"}, "ground_state": {"method": "r²SCAN", "program": "dft", "energy_above_hull_meV_per_atom": 59, "magnetic_order": "ferromagnetic", "kind_of_order_is_decided_in_this_method": false}, "notes_on_the_results": {"notes": ["The plasma frequency is 0.52 eV along c, 0.26 along b and 0.22 along a, with a root mean square of 0.36.", "The resistivity times λ is 116 × 10⁻¹⁶ Ω m² along c, 359 along b and 418 along a, with a harmonic mean of 217.", "The mean plasma frequency is 0.00 eV for the majority spin and 0.36 eV for the minority spin, which add in squares. In these sums the two spins have 0.00 and 0.31 states per eV and atom. With one relaxation time, the current's spin polarisation is 100%, in favour of the minority spin.", "The remaining notes are on the crystal's structure and ground state.", "The crystal's relaxation began in space group C2/m with 11 atoms in the primitive cell, and ended within 0.03 Å of the higher symmetry of space group Immm.", "The magnetic order is undecided, since the lowest states are too close to rank with confidence.", "The ground state's Fermi level lies about 0.2 eV below a gap of about 6.6 eV, with 1 hole between them for every 11 atoms. The crystal's carriers and moments are those of holes in its anions' p bands. A functional without exact exchange spreads such holes too far, and so can a hybrid on the same symmetric structure. A real crystal would probably trap them, on single anions or in bonds between two, and not be a magnetic metal."]}, "run_times": {"this_property": ["r²SCAN single point with band energies, 6 runs (11 atoms, 576 k-points, spin-polarised): from 24 s (bands at 304 k-points) to 38 s (bands at 320 k-points) on 16 vCPUs (AMD EPYC), summing to 3.0 min.", "BoltzTraP2, band interpolation and Boltzmann transport, 3 runs (11 atoms, 8 bands): from 4 s (137 irreducible k-points) to 8 s (1,026 irreducible k-points) on 4 vCPUs (AMD EPYC), summing to 16 s.", "Together these used 49 vCPU-minutes."]}}